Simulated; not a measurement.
{"formula": "Bi2(SeO3)3", "space_group": "P2_1/c", "property": "doping limits", "method": {"name": "r²SCAN supercells of the charged native defects, at one k-point, corrected for their size, and set against HSE06's band edges", "program": "VASP 6.6.1, with our DFT code for the band edges and the permittivity, and pydefect 0.10.1 for the correction", "known_error": "Where two crystals' limits differed by 0.75 eV or more, the one with the lower value had reached the higher measured carrier density in 26 of 26 p-type pairs, mostly against three oxides, and 36 of 47 n-type ones, and in wide gaps the limits can be too hopeful by 0.7 eV or more."}, "notes": ["The limits are from vacancies of Bi, Se and O; the vacancy of a whole SeO₃ ion; interstitial Bi, Se and O; the antisites O on Bi, O on Se, Bi on O, Bi on Se, Se on O and Se on Bi. Of the sites of O, only three were calculated. Net charges are in brackets, with any spin. With its electrons paired, each is taken at its usual charges, or, if it has none, at growing charges of both signs, up to one that is too great for it, and beyond 4 only as far as its ions' full charges lead. Unpaired electrons are tried where one of those states has a level for them. A listed state needn't be the defect's stable one anywhere in the gap, and at a high charge may include carriers that the host traps beside it. No molecular ion was calculated as an interstitial. The supercell has 112 atoms, and its images lie 9.5 Å apart. There, at one mean-value k-point, away from Γ, VASP relaxed 184 defect structures with PBEsol, and then, with r²SCAN, each defect's best at each charge that it held. A relaxation stops, often at its first step in the second functional, once it is predicted to gain under 4 meV more in the first or 8 meV in the second, and that gain is counted. One that runs out of steps may have up to 50 meV left. The size correction (after Kumagai and Oba) uses a static permittivity of 15 to 26 by axis.", "A limit is the Fermi level at which the first of these native defects costs nothing, and says nothing of whether a dopant dissolves or is shallow.", "The remaining notes are on the crystal's structure and ground state.", "With spin–orbit coupling a gap in r²SCAN is usually too narrow, so it needn't be nearer the real one than the gap without."], "caution": "The crystal's structure or ground state is in some doubt; see the notes after the results.", "values": {"host_band_gap_eV": 4.78, "p_type_limit_above_valence_band_eV": null, "n_type_limit_below_conduction_band_eV": null, "growth_for_these_limits": "the best for each doping"}, "structure": {"cell": {"a": 13.543, "b": 4.735, "c": 15.402, "beta": 117.67}, "sites": [["Bi", "4e", 0.1534, 0.1377, 0.3439], ["Bi", "4e", 0.3313, 0.1332, 0.6887], ["Se", "4e", 0.0682, 0.7165, 0.1234], ["Se", "4e", 0.3293, 0.6224, 0.5185], ["Se", "4e", 0.4286, 0.5934, 0.8673], ["O", "4e", 0.0452, 0.6505, 0.7181], ["O", "4e", 0.057, 0.0506, 0.4326], ["O", "4e", 0.1567, 0.0551, 0.6827], ["O", "4e", 0.2131, 0.7039, 0.4109], ["O", "4e", 0.288, 0.6789, 0.6061], ["O", "4e", 0.2976, 0.0359, 0.293], ["O", "4e", 0.3179, 0.2377, 0.0102], ["O", "4e", 0.4127, 0.5573, 0.3395], ["O", "4e", 0.4892, 0.0337, 0.3003]], "relaxed_in": "r²SCAN", "starting_structure": "a measured one from the Crystallography Open Database"}, "ground_state": {"method": "r²SCAN", "program": "our DFT code", "energy_above_hull_meV_per_atom": 0, "magnetic_order": "none"}, "notes_on_the_results": {"notes": ["Aligned by the mean electrostatic potential, HSE06's valence-band top lies 0.52 eV below r²SCAN's, and its conduction-band bottom 0.30 eV above r²SCAN's, whose gap is 3.96 eV with the supercell's settings. These values leave out spin–orbit coupling, which narrows the ground state's gap by 0.72 eV. HSE06 can make a gap this wide too narrow, and both limits too hopeful. In our tests the limits were up to 0.7 eV too hopeful in main-group oxides and nitrides, and the gaps fell shortest in salts, while those of titanates and a tantalate were about right. The chemical potentials are bounded by the crystal's competing phases, calculated in our DFT code with r²SCAN at 0 K, and by O₂ at 1000 K and 1 bar, with free energies from CODATA and the NIST-JANAF tables. Any lower form of its own formula is ignored.", "p-type limit: not settled, since the atoms didn't settle around one form of Se on O (6+), which might pin first. The structures that did settle put it at 1.14 eV or more, counted from the valence-band top into the gap. With the Fermi level at that value, the O vacancy (2+) and interstitial Se (4+) cost nothing. This is with chemical potentials, counted from the elements at 0 K, of −2.39 eV for Bi, −0.02 eV for Se and −1.10 eV for O, in equilibrium with O₂ gas at 1000 K and 1 bar.", "In that growth, with the Fermi level at the valence-band top, the formation energies, in the order in which the donors would pin it, are −2.27 eV for the O vacancy (2+), −4.55 eV for interstitial Se (4+), −3.31 eV for interstitial Bi (3+), −4.28 eV for Se on O (4+), −3.18 eV for interstitial Se (3+, spin 1/2), −5.19 eV for Bi on O (5+), −2.06 eV for the SeO₃ vacancy (2+), −6.15 eV for Se on O (6+), −4.99 eV for Se on O (5+, spin 1/2), −0.93 eV for the O vacancy (+, spin 1/2), −3.55 eV for Bi on O (4+, spin 1/2), −2.55 eV for Se on O (3+, spin 1/2), −1.53 eV for Se on O (2+), −2.15 eV for Bi on O (3+), −0.70 eV for Se on Bi (+), −0.42 eV for interstitial Bi (2+, spin 1/2), 0.07 eV for Se on O (+, spin 1/2), 0.37 eV for Bi on O (2+, spin 1/2), 1.13 eV for the SeO₃ vacancy (+, spin 1/2), 2.49 eV for Bi on Se (+), 2.55 eV for Bi on O (+), 5.15 eV for O on Bi (2+, spin 1/2), 5.48 eV for O on Se (2+), 5.16 eV for O on Bi (+, spin 1) and 6.07 eV for O on Se (+, spin 1/2). Around the O vacancy (2+), its nearest Se (at first 1.70 Å away) moves about 0.35 Å outwards.", "n-type limit: not settled, since the atoms didn't settle around one form of O on Se (6−), which might pin first. The structures that did settle put it at 1.91 eV or more, counted from the conduction-band bottom into the gap. With the Fermi level at that value, the Se vacancy (4−) costs nothing. This is with chemical potentials, counted from the elements at 0 K, of −1.61 eV for Bi, 0.00 eV for Se and −1.28 eV for O, in equilibrium with elemental Se and solid Bi₂O₂(SeO₃) from the Materials Project.", "In that growth, with the Fermi level at the conduction-band bottom, the formation energies, in the order in which the acceptors would pin it, are −7.63 eV for the Se vacancy (4−), −5.23 eV for the Bi vacancy (3−), −1.60 eV for Bi on Se (−), −2.73 eV for interstitial O (2−), −7.14 eV for O on Se (6−), −4.70 eV for O on Se (4−), −4.54 eV for Se on O (4−), −5.30 eV for O on Se (5−, spin 1/2), −2.54 eV for Se on O (3−, spin 1/2), −1.66 eV for the Bi vacancy (2−, spin 1/2), −1.63 eV for Se on O (2−), −2.36 eV for O on Se (3−, spin 1/2), −2.27 eV for O on Bi (3−), −2.95 eV for O on Bi (4−, spin 1/2), −0.93 eV for Bi on O (4−, spin 1/2), 0.03 eV for Bi on O (3−), 0.08 eV for O on Se (2−), 0.18 eV for O on Bi (2−, spin 1/2), 0.31 eV for interstitial O (−, spin 1/2), 0.49 eV for Se on O (−, spin 1/2), 1.76 eV for Bi on O (2−, spin 1/2), 2.74 eV for Bi on O (−), 2.85 eV for O on Se (−, spin 1/2) and 3.57 eV for O on Bi (−). Around the Se vacancy (4−), one Bi atom nearby moves 1.6 Å towards the site, and then has 5 O at 2.16 to 2.53 Å.", "Interstitial Bi (5+), interstitial Bi (4+), interstitial Se (6+), interstitial Se (5+), O on Bi (3+), O on Se (4+), O on Se (3+), Se on Bi (3+) and Se on Bi (2+) are left out, since each doesn't hold that charge here, and takes electrons from the valence band or from distant atoms. O on Bi (5−) is left out, since it doesn't hold that charge here, and gives electrons to the conduction band or to distant atoms. Whether a defect holds a charge was tested only in PBEsol or r²SCAN, so a state that is left out might be held with the Fermi level between r²SCAN's band edge and HSE06's. One of the runs for each of O on Bi (3−), O on Bi (5−) and O on Se (4−) gave no usable energy, so a cheaper form may have been missed. A hole or an electron in a wide orbital that is made of a band's own states is taken to move with that band's edge from r²SCAN to HSE06. The formation energies above include that change, which is 0.52 eV for O on Bi (2+, spin 1/2).", "The remaining notes are on the crystal's structure and ground state.", "The ground state's band edges weren't searched for again with spin–orbit coupling, so its gap with that may be too wide.", "Without spin–orbit coupling, a wide gap in r²SCAN of an oxide of Bi is typically within about 10% of the measured edge of absorption."]}, "run_times": {"this_property": ["Our DFT code, HSE06 single point with band energies (56 atoms, 8 k-points, bands at 5 k-points): 7.0 min on 32 vCPUs (AMD EPYC).", "Our DFT code, r²SCAN single point with band energies (56 atoms, 30 k-points, bands at 4 k-points): 17 s on 16 vCPUs (AMD EPYC).", "Our DFT code, r²SCAN DFPT Γ-point phonons, permittivity and Born charges with their ground state (56 atoms, 15 k-points, further k-points of its own for the field's response): 7.0 min on 16 vCPUs (AMD EPYC).", "pydefect, finite-size charge corrections, 231 runs: 2 to 4 s each on 4 vCPUs, summing to 9.8 min.", "Our DFT code, r²SCAN DFPT permittivity and Born charges with their ground state (56 atoms, 15 k-points, further k-points of its own for the field's response): 77 s on 16 vCPUs (AMD EPYC).", "Our DFT code, RPA@r²SCAN dielectric matrix at one q-point with its ground state (56 atoms, 2 k-points, 3,649 empty bands, 100 eV screening cutoff): 7.0 min on 16 vCPUs (AMD EPYC).", "Our DFT code, DD-RSH-CAM single point (56 atoms, 8 k-points): 4.5 min on 32 vCPUs (Intel Xeon).", "Our DFT code, DD-RSH-CAM's screened stand-in single point with band energies (56 atoms, 8 k-points, bands at 5 k-points): 8.4 min on 32 vCPUs (Intel Xeon).", "Its runs, timed or not, include those on the perfect crystal, and any on an element, but not those behind its hull of competing phases."]}}